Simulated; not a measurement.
{"formula": "RbOH·H2O", "space_group": "Cmc2_1", "property": "electronic permittivity and Born charges", "method": {"name": "HSE06 perturbation theory, with the ions held, on the structure from r²SCAN", "program": "dft", "known_error": "In our tests of HSE06 on 19 crystals without moments, the electronic permittivity was typically 2% from the measured one, and at worst 35% too low, but no tested crystal was molecular or hydrogen-bonded."}, "notes": ["The indices and the reflectance, at normal incidence, hold well below the gap and above the vibrations, and the polarisability is by Clausius and Mossotti's relation. A single permittivity is a mean over directions, and the single index and the reflectance follow from the mean electronic permittivity. The principal indices are listed lowest first, and the birefringence is their spread.", "Tensors have x along a and y in the plane of a and b, and a Born tensor is that of the atom at its site's listed position, with a row for each direction of the field. An element's sites are numbered in the structure's order.", "The structure's stability wasn't tested in HSE06.", "The remaining notes are on the crystal's structure and ground state.", "The gap in r²SCAN is typically 20 to 30% too narrow, by our tests."], "structure": {"cell": {"a": 4.225, "b": 10.909, "c": 5.973}, "sites": [["Rb", "4a", 0, 0.1526, 0], ["O", "4a", 0, 0.1592, 0.4905], ["O", "4a", 0, 0.4666, 0.1015], ["H", "4a", 0, 0.4892, 0.2582], ["H", "8b", 0.1914, 0.1088, 0.5355]], "relaxed_in": "r²SCAN", "starting_structure": "a calculated one from the Materials Project"}, "values": {"electronic_permittivity": 2.25, "refractive_index": 1.5, "principal_refractive_indices": [1.48, 1.489, 1.535], "birefringence": 0.054, "reflectance_below_the_gap": 0.04, "electronic_polarisability_Å3_per_formula_unit": 4.84, "electronic_permittivity_tensor": [[2.36, 0, 0], [0, 2.22, 0], [0, 0, 2.19]], "born_charges_e": [{"site": "Rb", "mean": 1.21, "tensor": [[1.21, 0, 0], [0, 1.24, -0.01], [0, 0.02, 1.18]]}, {"site": "O1", "mean": -1.43, "tensor": [[-1.96, 0, 0], [0, -1.2, 0.12], [0, 0.09, -1.13]]}, {"site": "O2", "mean": -1.5, "tensor": [[-1.91, 0, 0], [0, -1.36, -0.05], [0, -0.07, -1.21]]}, {"site": "H1", "mean": 0.32, "tensor": [[0.26, 0, 0], [0, 0.27, 0.05], [0, 0.06, 0.44]]}, {"site": "H2", "mean": 0.7, "tensor": [[1.2, -0.56, 0.32], [-0.51, 0.53, -0.13], [0.27, -0.12, 0.36]]}]}, "ground_state": {"method": "r²SCAN", "program": "dft", "energy_above_hull_meV_per_atom": 0, "magnetic_order": "none"}, "run_times": {"this_property": ["HSE06 single point (12 atoms, 24 k-points): 8 s on 16 vCPUs (AMD EPYC).", "HSE06 DFPT permittivity and Born charges with their ground state (12 atoms, 24 k-points, further k-points of its own for the field's response): 22 s on 16 vCPUs (AMD EPYC).", "Together these used 8.0 vCPU-minutes."]}}